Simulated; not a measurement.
{"formula": "TmAu3", "space_group": "Pmmn", "property": "relaxed structure and ground state", "method": {"name": "r²SCAN+D3", "program": "our DFT code", "in_general": "The crystal is relaxed with density functional theory in our DFT code, a plane-wave PAW code, using r²SCAN+D3, with spin. That is r²SCAN, a meta-GGA functional, with the D3(BJ) correction for dispersion forces. DFT starts from a learned potential's guess (PET-MAD or PET-OMat) where that lies near the starting structure, and from the starting structure too where the guess goes far. A few collinear magnetic orders are tried wherever a moment survives, and the relaxation keeps the starting symmetry unless such an order lowers it. All this is at 0 K, for perfectly ordered crystals, without zero-point energy, spin–orbit coupling or a Hubbard U. D3 adds an attraction between pairs of atoms, whose strength goes by their elements and their numbers of neighbours. It is used with Becke–Johnson damping and without its three-body term. D4 has one, but its pair terms differ too, since they depend on charges and have other fitted numbers. In the binding between layers, chains or molecules, that difference outweighed the triples in about half of 38 crystals that we compared. For some elements the pairs' strength can change abruptly with the number of neighbours, which put steps of up to 75 meV per atom in the energies of their measured crystals as we scaled the cells. Such steps turned up with Cr, Mn, Fe, Co, Ni, Ge, Mo, Tc, Ru, Pd, In, Sn, W, Re, Tl and Pb, though seldom with some of them.", "caveats": ["Holding 4f in the core leaves false steps in formation energy. Beyond La's own error against measurement, our sesquioxides in plain r²SCAN are bound too weakly by 0.4 eV for each Pr, 0.25 for Nd and 0.1 for Sm, and too strongly by up to 0.1 for Tb to Er and 0.2 for Tm.", "The steps are smaller in alloys. The energy above competing phases mostly cancels these steps. A frozen 4f shell overstates the lanthanides' contraction. In our r²SCAN tests against measured cells, insulators' volumes were typically 2% too large with Pr or Nd and 1 to 2% too small with Dy to Tm, against 0.5% too large with Y, La or Lu.", "Our PAW files hold the 4f electrons of Tm in the core, as those of a trivalent ion, so its 4f moments and levels are left out unless a method treats that shell by name."]}, "notes": ["Tm is calculated as trivalent, with its 4f electrons held in the core, so their moment and levels are left out. Its PAW file is pslibrary's, regenerated by Quantum ESPRESSO 7.5's atomic code with an added f projector that was set by agreement with VASP.", "Holding 4f in the core leaves false steps in formation energy. Beyond La's own error against measurement, our sesquioxides in plain r²SCAN are bound too weakly by 0.4 eV for each Pr, 0.25 for Nd and 0.1 for Sm, and too strongly by up to 0.1 for Tb to Er and 0.2 for Tm. Gd's and Lu's, with 4f in the valence, are 0.15 and 0.2 too weak on that scale. The steps are smaller in alloys. The energy above competing phases mostly cancels these steps. A frozen 4f shell overstates the lanthanides' contraction. In our r²SCAN tests against measured cells, insulators' volumes were typically 2% too large with Pr or Nd and 1 to 2% too small with Dy to Tm, against 0.5% too large with Y, La or Lu."], "structure": {"origin_choice": 2, "cell": {"a": 4.936, "b": 6.014, "c": 5.064}, "sites": [["Tm", "2a", 0.25, 0.25, 0.1561], ["Au", "2b", 0.25, 0.75, 0.1638], ["Au", "4e", 0.25, 0.5048, 0.6617]], "relaxed_in": "r²SCAN+D3", "starting_structure": "a calculated one from the Materials Project", "before_relaxation": {"space_group": "Pmmn", "origin_choice": 2, "cell": {"a": 4.958, "b": 6.078, "c": 5.097}, "sites": [["Tm", "2a", 0.25, 0.25, 0.1543], ["Au", "2b", 0.25, 0.75, 0.1644], ["Au", "4e", 0.25, 0.5051, 0.6612]]}}, "values": {"volume_Å3_per_atom": 18.79, "density_g_per_cm3": 16.79, "formation_energy_eV_per_atom": -0.793, "band_gap_eV": 0.0, "magnetic_order_without_4f_moments": "none"}, "notes_on_the_results": {"notes": ["Relaxed TmAu₃: space group Pmmn, 8 atoms in the primitive cell, 18.79 Å³ per atom, 16.79 g/cm³", "Neighbours: Tm has 12 Au at 2.94 to 3.02 Å [anticuboctahedron]. Au1 has 8 Au (2 at 2.92, 2 at 2.94 and 4 at 3.04 Å) and 4 Tm (2 at 2.95 and 2 at 3.01 Å) [anticuboctahedron]. Au2 has 8 Au at 2.92 to 3.07 Å and 4 Tm (1 at 2.94, 1 at 2.98 and 2 at 3.02 Å) [anticuboctahedron].", "Formation energy: −0.793 eV per atom, from hcp Tm (space group P6_3/mmc, with weak ferromagnetic 5d moments in r²SCAN+D3) and fcc Au (space group Fm-3m).", "Magnetism: no moments. No lower state came from starting with parallel spins. Tm's 4f moment is left out, since its 4f electrons are held in the core.", "Band gap (r²SCAN+D3): none, so it is a metal. The density of states at the Fermi level, averaged over about 0.1 eV, is 0.31 per eV per atom."]}, "run_times": {"this_calculation": ["The learned potential PET-OMat, first guess at the structure, which DFT may not use (8 atoms): 9 s on 4 vCPUs (AMD EPYC).", "Our DFT code, r²SCAN+D3 single point, 5 runs (8 atoms): from 6 s (200 k-points, light settings) to 14 s (588 k-points) on 4 vCPUs (AMD EPYC), summing to 45 s.", "Our DFT code, r²SCAN+D3 relaxation, 2 runs (8 atoms, 5 steps): 9 s (240 k-points) and 13 s (588 k-points) on 16 vCPUs.", "Our DFT code, r²SCAN+D3 single point with band energies (8 atoms, 300 k-points, bands at 270 k-points): 11 s on 16 vCPUs (Intel Xeon).", "s-dftd3, D3 dispersion energies at several volumes (8 atoms): 1 s on 4 vCPUs (AMD EPYC).", "Together these used 12 vCPU-minutes."]}}